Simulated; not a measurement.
{"formula": "PHF4", "space_group": "P2_1/c", "property": "electric field gradients and quadrupole couplings", "method": {"name": "r²SCAN+rVV10", "program": "dft", "known_error": "In our tests on 74 crystals, 83 quadrupole couplings of various elements lay typically 10% from the measured ones, and within 25% four times in five, though small ones can be far off."}, "notes": ["The gradients are for atoms at rest. Vzz is the tensor's principal value of largest size. A coupling is the size of eQVzz/h, for the isotope's tabulated quadrupole moment Q (Stone, IAEA, INDC(NDS)-0833, 2021). A site's number counts its element's sites in the structure's order.", "Our tests had no ²H.", "The remaining notes are on the crystal's structure and ground state.", "In a crystal of molecules, the gap in r²SCAN+rVV10 was typically 35 to 45% narrower than by G₀W₀ in our tests."], "structure": {"cell": {"a": 4.447, "b": 7.814, "c": 9.224, "beta": 118.21}, "sites": [["P", "4e", 0.1872, 0.2138, 0.1779], ["H", "4e", 0.3373, 0.1082, 0.1104], ["F", "4e", 0.0557, 0.6399, 0.921], ["F", "4e", 0.1312, 0.5824, 0.383], ["F", "4e", 0.2457, 0.1972, 0.3565], ["F", "4e", 0.5113, 0.1584, 0.7405]], "relaxed_in": "r²SCAN+rVV10", "starting_structure": "a calculated one from the Materials Project"}, "values": {"sites": {"P": {"Vzz_1e21_V_per_m2": -8.94, "asymmetry": 0.37}, "H": {"Vzz_1e21_V_per_m2": 1.72, "asymmetry": 0.02, "Vzz_axis": "towards a neighbouring P", "isotope": "2H", "quadrupole_coupling_size_MHz": 0.119, "highest_NQR_line_MHz": 0.09}, "F1": {"Vzz_1e21_V_per_m2": 18.5, "asymmetry": 0.47}, "F2": {"Vzz_1e21_V_per_m2": 16.6, "asymmetry": 0.06}, "F3": {"Vzz_1e21_V_per_m2": 18.7, "asymmetry": 0.48}, "F4": {"Vzz_1e21_V_per_m2": 16.6, "asymmetry": 0.1}}}, "ground_state": {"method": "r²SCAN+rVV10", "program": "dft", "energy_above_hull_meV_per_atom": 24, "magnetic_order": "none"}, "notes_on_the_results": {"notes": ["Among the atoms of H, Vzz lies along 2 different directions."]}, "run_times": {"this_property": ["r²SCAN+rVV10 single point with electric field gradients (24 atoms, 144 k-points): 10 s on 16 vCPUs (Intel Xeon)."]}}